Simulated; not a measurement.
{"series": "Si(CH3)2(OCH(CH2N(CH3)2)(CH3))* → dmap* + Si(CH3)2* (dmap is 1-dimethylamino-2-propoxide, C5H12NO), on the clean faces of conductors", "what_changes": "the face", "about": "These values are gathered from the members' own records, and the series may have further members that aren't given here. A pair of members is compared in the methods that have both. The methods disagree on it if two put it in opposite orders, each by more than any stated margin, and it's otherwise too close to tell if one is within that margin. Signs are counted likewise. A percentage is null where the mean size is within the margin. Agreement between methods doesn't show that they're right.", "quantities": [{"quantity": "the reaction's energy, in eV", "methods_and_checks": ["Plane-wave PAW DFT. rev-vdW-DF2 made the structures and vibrations, from starts that learned potentials proposed, and r²SCAN+rVV10, optB88-vdW and RPBE are single points on those structures. optB88-vdW is close kin to rev-vdW-DF2, so their agreement shows little, and RPBE has no dispersion, so it binds large fragments too weakly. A star marks what is adsorbed. Each fragment is alone in its cell on a clean face, where a film that grows is crowded and rough. Energies are electronic, with no zero-point energy unless they say so. Against 9 binding energies of H, O and small molecules on Ru, Rh and Ir, derived from measurements, the mean absolute error was 0.33 eV (29% of the mean size) in rev-vdW-DF2, 0.49 (43%) in r²SCAN+rVV10, 0.33 (29%) in optB88-vdW and 0.29 (25%) in RPBE. In rev-vdW-DF2, all of them were too strong. RPBE's error is mostly that of NH₃ and two alkanes, which it binds too weakly or not at all. In rev-vdW-DF2, 7 differences between them of over 0.2 eV (0.61 on average) were 25% off, and 100% had the right sign. So rev-vdW-DF2 missed our pass mark (0.2 eV and 25%, with differences under 50% off and 85% right in sign). Trends between faces are barely tested. No measured case had a halogen, a precursor or a large ligand, or was on Mo or a compound."], "members": [{"member": "Cu(111)", "rev-vdW-DF2": 0.76, "r²SCAN+rVV10": 0.63, "optB88-vdW": 0.83, "RPBE": 0.72}, {"member": "Ni(111)", "rev-vdW-DF2": 0.14, "r²SCAN+rVV10": 0.01, "optB88-vdW": 0.2, "RPBE": 0.05}], "agreement": {"margin": 0.05, "all methods but RPBE": {"on_each_member's_sign": {"agree": 1, "disagree": 0, "too_close_to_tell": 1}, "on_each_pair's_order": {"agree": 1, "disagree": 0}}, "all methods": {"on_each_member's_sign": {"agree": 1, "disagree": 0, "too_close_to_tell": 1}, "on_each_pair's_order": {"agree": 1, "disagree": 0}}, "r²SCAN+rVV10 against rev-vdW-DF2": {"on_each_member's_sign": {"agree": 1, "disagree": 0, "too_close_to_tell": 1}, "on_each_pair's_order": {"agree": 1, "disagree": 0}, "mean_difference": -0.13, "mean_absolute_difference_as_percent_of_the_mean_size": 28.9, "mean_absolute_difference_in_changes_between_members_as_percent_of_their_mean_size": 0.0}, "optB88-vdW against rev-vdW-DF2": {"on_each_member's_sign": {"agree": 2, "disagree": 0}, "on_each_pair's_order": {"agree": 1, "disagree": 0}, "mean_difference": 0.065, "mean_absolute_difference_as_percent_of_the_mean_size": 14.4, "mean_absolute_difference_in_changes_between_members_as_percent_of_their_mean_size": 1.6}, "RPBE against rev-vdW-DF2": {"on_each_member's_sign": {"agree": 1, "disagree": 0, "too_close_to_tell": 1}, "on_each_pair's_order": {"agree": 1, "disagree": 0}, "mean_difference": -0.065, "mean_absolute_difference_as_percent_of_the_mean_size": 14.4, "mean_absolute_difference_in_changes_between_members_as_percent_of_their_mean_size": 8.1}}}, {"quantity": "the barrier, as the rise from the reactants to the highest of them, the top and the products, in eV", "methods_and_checks": ["Plane-wave PAW DFT. rev-vdW-DF2 made the structures and vibrations, from starts that learned potentials proposed, and r²SCAN+rVV10, optB88-vdW and RPBE are single points on those structures. optB88-vdW is close kin to rev-vdW-DF2, so their agreement shows little, and RPBE has no dispersion, so it binds large fragments too weakly. A star marks what is adsorbed. Each fragment is alone in its cell on a clean face, where a film that grows is crowded and rough. Energies are electronic, with no zero-point energy unless they say so. Against 15 barriers of small molecules on Ru, Rh, Ir and NiAl, derived from measurements (three are those of functionals that match molecular beams, one of them RPBE), the mean absolute error was 0.41 eV (46% of the mean size) in rev-vdW-DF2, 0.50 (55%) in r²SCAN+rVV10, 0.35 (39%) in optB88-vdW and 0.16 (18%) in RPBE. On average rev-vdW-DF2 put the 7 from the gas 0.56 eV (77%) too low, the 5 splittings on the surface 0.29 eV (31%) too low and the 3 recombinations 0.28 eV (22%) too high. In rev-vdW-DF2, 29 differences between them of over 0.2 eV (0.87 on average) were 58% off, and 86% had the right sign. So rev-vdW-DF2 missed our pass mark (0.2 eV and 25%, with differences under 50% off and 85% right in sign). RPBE met it. Trends between faces are barely tested. No measured case had a halogen, a precursor or a large ligand, or was on Mo or a silicide."], "members": [{"member": "Cu(111)", "rev-vdW-DF2": 1.14, "r²SCAN+rVV10": 1.13, "optB88-vdW": 1.18, "RPBE": 1.25}, {"member": "Ni(111)", "rev-vdW-DF2": 0.78, "r²SCAN+rVV10": 0.83, "optB88-vdW": 0.82, "RPBE": 0.85}], "agreement": {"margin": 0.05, "all methods but RPBE": {"on_each_member's_sign": {"agree": 2, "disagree": 0}, "on_each_pair's_order": {"agree": 1, "disagree": 0}}, "all methods": {"on_each_member's_sign": {"agree": 2, "disagree": 0}, "on_each_pair's_order": {"agree": 1, "disagree": 0}}, "r²SCAN+rVV10 against rev-vdW-DF2": {"on_each_member's_sign": {"agree": 2, "disagree": 0}, "on_each_pair's_order": {"agree": 1, "disagree": 0}, "mean_difference": 0.02, "mean_absolute_difference_as_percent_of_the_mean_size": 3.1, "mean_absolute_difference_in_changes_between_members_as_percent_of_their_mean_size": 16.7}, "optB88-vdW against rev-vdW-DF2": {"on_each_member's_sign": {"agree": 2, "disagree": 0}, "on_each_pair's_order": {"agree": 1, "disagree": 0}, "mean_difference": 0.04, "mean_absolute_difference_as_percent_of_the_mean_size": 4.2, "mean_absolute_difference_in_changes_between_members_as_percent_of_their_mean_size": 0.0}, "RPBE against rev-vdW-DF2": {"on_each_member's_sign": {"agree": 2, "disagree": 0}, "on_each_pair's_order": {"agree": 1, "disagree": 0}, "mean_difference": 0.09, "mean_absolute_difference_as_percent_of_the_mean_size": 9.4, "mean_absolute_difference_in_changes_between_members_as_percent_of_their_mean_size": 11.1}}}]}